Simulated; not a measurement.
{"formula": "K2Li2HfS4", "space_group": "C2/m", "property": "refractive index and optical absorption", "method": {"name": "r²SCAN by independent particles, moved to HSE06's gap, without excitons, local fields, phonons or spin–orbit coupling", "program": "dft", "known_error": "In our tests on 54 crystals with direct gaps over 1.2 eV, it missed the refractive index measured below the gap by 3% on average, while Abbe numbers were about a quarter too high, and absorption near the edge was often only half the measured."}, "notes": ["The onsets share the error of HSE06's gap. In our tests on 150 semiconductors to which it gave 1 to 4 eV, HSE06 missed the measured gap by 0.3 eV on average, and was up to about 1 eV too narrow in ionic ones.", "The remaining notes are on the crystal's structure and ground state.", "The gap in r²SCAN is typically 20 to 30% too narrow, by our tests."], "values": {"refractive_index_at_long_wavelengths": 2.19, "electronic_permittivity": 4.81, "refractive_index_at_589_nm": 2.33, "refractive_index_at_589_nm_by_polarisation": {"along c": 2.23, "perpendicular to the bc plane": 2.34, "along b": 2.43}, "birefringence_at_long_wavelengths": 0.13, "birefringence_at_589_nm": 0.204, "abbe_number": null, "onset_of_direct_absorption_at_1_per_μm_eV": 2.52, "onset_above_band_gap_eV": 0.09, "onset_of_direct_absorption_at_10_per_μm_eV": 3.78, "direct_absorption_at_589_nm_per_μm": 0, "efficiency_of_an_ideal_solar_cell_0.5_μm_thick_by_direct_absorption_percent": 11.7}, "structure": {"cell": {"a": 14.331, "b": 3.862, "c": 7.394, "beta": 110.15}, "sites": [["K", "4i", 0.1378, 0, 0.5599], ["Li", "4i", 0.319, 0, 0.0161], ["Hf", "2a", 0, 0, 0], ["S", "4i", 0.189, 0, 0.1679], ["S", "4i", 0.4855, 0, 0.2253]], "relaxed_in": "r²SCAN", "starting_structure": "a calculated one from the Alexandria database"}, "ground_state": {"method": "r²SCAN", "program": "dft", "energy_above_hull_meV_per_atom": 0, "magnetic_order": "none"}, "notes_on_the_results": {"notes": ["Every transition is moved up by 0.58 eV, which makes the least direct gap 2.43 eV, as in HSE06. That is also its band gap, to within 0.02 eV.", "The transition across r²SCAN's least direct gap, at Γ, is weak: its Kane energy 2|p|²/m is 0.39 eV, as a mean over polarisations. The first transition at that point whose mean Kane energy is 1 eV or more lies 1.23 eV higher.", "Some polarisation reaches 1 per μm at 2.44 eV, and at 3.86 eV all of them do, a spread of 1.42 eV. The first polarisation lies along b and the last perpendicular to the bc plane, 90° apart.", "Up to 9 eV, the mean ε₂, smoothed by 0.1 eV, has peaks of 0.78 at 2.9 eV, 7.8 at 4.3 eV and 6.1 at 7.6 eV.", "The mean index rises by 0.1651 from 656 to 486 nm, for an Abbe number of 8.1, which doesn't count, since the crystal absorbs at or near those wavelengths.", "Sunlight (AM1.5G) offers 7.2 mA/cm² above the band gap of 2.42 eV, of which a film 500 nm thick on a mirror, with no reflection at its front, absorbs 6.0. With only the radiative loss of a perfect absorber with that gap, a film's efficiency would be 11.7%."]}, "run_times": {"this_property": ["HSE06 single point with band energies (9 atoms, 60 k-points, bands at 3 k-points): 14 s on 16 vCPUs (AMD EPYC).", "r²SCAN single point with independent-particle optics (9 atoms, 96 k-points, 79 bands, k·p interpolation between the k-points): 26 s on 4 vCPUs (Intel Xeon).", "r²SCAN single point with independent-particle optics (9 atoms, 96 k-points, 1 k-point for the optics, 21 empty bands): 14 s on 4 vCPUs (Intel Xeon).", "Together these used 6.4 vCPU-minutes."]}}